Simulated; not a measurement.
{"formula": "Mg3NiAg2In3", "space_group": "P-62m", "property": "orbital make-up of the electronic states", "method": {"name": "r²SCAN, with Löwdin's projections of the states", "program": "our DFT code", "known_error": "In our tests on 61 crystals, our DFT code and VASP agreed within 0.05 eV on a centre and 1 point on a share nine times in ten, but another choice of orbitals often changes a share by 10 to 60% of itself, and typically moves a centre by 0.1 eV, or by 0.3 for an early metal's d and 0.7 for a metal's p."}, "notes": ["Our DFT code projects the states on free atoms' orbitals, made orthogonal by Löwdin's method, and our own script averages over energy, so counts and shares are approximate.", "A shell's centre is the mean energy of the middle 80% of its filled states, over all its element's atoms, and its marks are the means around their 10% and 90% points. Its count includes its share of the bonds, so a formally empty shell has one too.", "Energies are from the Fermi level, and states are counted down to −12 eV, or −17 for In 5s and In 5p. A shell may have gaps between its marks, so its centre is a mean and needn't be a level. Weight in a distant band can pull a mark far out, and the centre too.", "Densities of states are of both spins, and are converged to about 5%, except beside narrow peaks and in dips. Those at the Fermi level are averaged over about 0.1 eV, so beside a steep edge they take in its tail.", "The rest of the states lies in shells that aren't named, such as most elements' outer s, or in no orbital, as between the atoms. Most metals' empty p shells aren't projected on, so their neighbours' counts and shares take in part of that weight.", "These states are calculated without spin–orbit coupling, which would split In 5p."], "values": {"filled_shells": {"Ni 3d": {"electrons_per_atom": 9.0, "centre_eV": -1.65, "lower_mark_eV": -2.7, "upper_mark_eV": -0.8}, "Ag 4d": {"electrons_per_atom": 9.8, "centre_eV": -5.45, "lower_mark_eV": -5.9, "upper_mark_eV": -4.7}, "In 5s": {"electrons_per_atom": 1.4, "centre_eV": -5.73, "lower_mark_eV": -8.5, "upper_mark_eV": -1.5}, "In 5p": {"electrons_per_atom": 2.8, "centre_eV": -3.1, "lower_mark_eV": -6.7, "upper_mark_eV": -0.6}}, "states_at_the_fermi_level_per_eV_per_atom": 0.35, "mean_states_per_eV_per_atom_in_ranges_from_the_fermi_level": {"−1.5 to 0 eV": 0.56, "−0.3 to 0 eV": 0.4, "0 to 0.3 eV": 0.29, "0 to 1.5 eV": 0.28}, "shares_at_the_fermi_level_percent": {"In 5p": 44, "Ni 3d": 18, "In 5s": 10, "Ag 4d": 2, "the rest": 26}, "states_at_the_fermi_level_per_eV_per_atom_of_its_element": {"Ni 3d": 0.57, "Ag 4d": 0.037, "In 5s": 0.1, "In 5p": 0.47}}, "structure": {"cell": {"a": 7.776, "c": 3.273}, "sites": [["Mg", "3f", 0.3801, 0, 0], ["Ni", "1a", 0, 0, 0], ["Ag", "2d", "1/3", "2/3", 0.5], ["In", "3g", 0.7324, 0, 0.5]], "relaxed_in": "r²SCAN", "starting_structure": "a calculated one from the Alexandria database"}, "ground_state": {"method": "r²SCAN", "program": "our DFT code", "energy_above_hull_meV_per_atom": 3, "magnetic_order": "none"}, "notes_on_the_results": {"notes": ["Within 1.5 eV of the Fermi level the density of states, per eV and atom and averaged over about 0.1 eV, is highest (1.27) at −1.40 eV. It stays above half of that from −2.18 to −1.23 eV, which reaches beyond those 1.5 eV. Within 1.5 eV of the Fermi level it is lowest (0.21) at +1.05 eV."]}, "run_times": {"this_property": ["Our DFT code, r²SCAN single point with density of states (9 atoms, 396 k-points, 2,000-point k-mesh for the density of states): 28 s on 16 vCPUs (AMD EPYC)."]}}